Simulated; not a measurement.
{"formula": "CaScAg4", "space_group": "Cmmm", "property": "orbital make-up of the electronic states", "method": {"name": "r²SCAN, with Löwdin's projections of the states", "program": "our DFT code", "known_error": "In our tests on 61 crystals, our DFT code and VASP agreed within 0.05 eV on a centre and 1 point on a share nine times in ten, but another choice of orbitals often changes a share by 10 to 60% of itself, and typically moves a centre by 0.1 eV, or by 0.3 for an early metal's d and 0.7 for a metal's p."}, "notes": ["Our DFT code projects the states on free atoms' orbitals, made orthogonal by Löwdin's method, and our own script averages over energy, so counts and shares are approximate.", "A shell's centre is the mean energy of the middle 80% of its filled states, over all its element's atoms, and its marks are the means around their 10% and 90% points. Its count includes its share of the bonds, so a formally empty shell has one too.", "Energies are from the Fermi level, and states are counted down to −12 eV, or −17 for Sc 3d. A shell may have gaps between its marks, so its centre is a mean and needn't be a level. Weight in a distant band can pull a mark far out, and the centre too.", "Densities of states are of both spins, and are converged to about 5%, except beside narrow peaks and in dips. Those at the Fermi level are averaged over about 0.1 eV, so beside a steep edge they take in its tail.", "The empty d shell of Ca is projected on for the shares, and not for the counts.", "The d shells of Ca and Sc are wide enough to take in part of the neighbours' states, so their weight in the filled states and at the Fermi level can be too high."], "caution": "Some of these results are doubtful; see the notes after them.", "values": {"filled_shells": {"Sc 3d": {"electrons_per_atom": 1.9, "centre_eV": -1.56, "lower_mark_eV": -5.3, "upper_mark_eV": -0.1}, "Ag 4d": {"electrons_per_atom": 9.8, "centre_eV": -4.98, "lower_mark_eV": -5.8, "upper_mark_eV": -4.1}}, "states_at_the_fermi_level_per_eV_per_atom": 0.54, "mean_states_per_eV_per_atom_in_ranges_from_the_fermi_level": {"−1.5 to 0 eV": 0.4, "−0.3 to 0 eV": 0.57, "0 to 0.3 eV": 0.49, "0 to 1.5 eV": 0.47}, "shares_at_the_fermi_level_percent": {"Sc 3d": 40, "Ca 3d": 15, "Ag 4d": 3, "the rest": 41}, "states_at_the_fermi_level_per_eV_per_atom_of_its_element": {"Ca 3d": 0.49, "Sc 3d": 1.29, "Ag 4d": 0.026}}, "structure": {"cell": {"a": 5.136, "b": 9.127, "c": 5.126}, "sites": [["Ca", "2a", 0, 0, 0], ["Sc", "2c", 0.5, 0, 0.5], ["Ag", "4i", 0, 0.334, 0], ["Ag", "4j", 0, 0.1745, 0.5]], "relaxed_in": "r²SCAN", "starting_structure": "a calculated one from the Alexandria database"}, "ground_state": {"method": "r²SCAN", "program": "our DFT code", "energy_above_hull_meV_per_atom": 69, "magnetic_order": "none"}, "notes_on_the_results": {"notes": ["Within 1.5 eV of the Fermi level the density of states, per eV and atom and averaged over about 0.1 eV, is highest (1.09) at +1.40 eV. Within 1.5 eV of the Fermi level it is lowest (0.22) at +0.85 eV.", "The rest of the states lies in shells that aren't named, such as most elements' outer s, or in no orbital, as between the atoms. At the Fermi level it is so large that the named shells are a poor description. Most metals' empty p shells aren't projected on, so their neighbours' counts and shares take in part of that weight."]}, "run_times": {"this_property": ["Our DFT code, r²SCAN single point with density of states, 2 runs (6 atoms, 448 k-points, 2,925-point k-mesh for the density of states): 16 to 22 s each on 16 vCPUs (AMD EPYC).", "Of these, the runs added for the analysis of the shells (methods run: r²SCAN) used 5.9 vCPU-minutes.", "Of these, the runs added for the analysis of the Fermi level (methods run: r²SCAN) used 4.3 vCPU-minutes.", "A calculation may also rest on runs that weren't added for it."]}}